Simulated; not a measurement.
{"formula": "Pt3Sn", "space_group": "Pm-3m", "property": "plasma frequency and Fermi velocity", "method": {"name": "r²SCAN", "program": "The DFT code and BoltzTraP2 26.3.1", "known_error": "In our tests on 28 metals, its plasma frequencies missed the measured ones by 13% in the median and were mostly too high, most of all in the magnets Fe and FeSn, at 1.7 and 2.6 times the measured."}, "notes": ["BoltzTraP2 interpolated the bands from 140 irreducible k-points. The sums over the Fermi surface are at 300 K, without spin–orbit coupling. The plasma frequency is Drude's, unscreened. All electrons are taken to have one mean free path λ, which isn't calculated. Correlations that make electrons heavier are left out."], "structure": {"cell": {"a": 4.025}, "sites": [["Pt", "3c", 0, 0.5, 0.5], ["Sn", "1a", 0, 0, 0]], "relaxed_in": "r²SCAN", "starting_structure": "a measured one from the Crystallography Open Database"}, "values": {"plasma_frequency_eV": 2.36, "rms_fermi_velocity_1e5_m_per_s": 3.37, "resistivity_times_mean_free_path_1e-16_ohm_m2": 31.9}, "ground_state": {"method": "r²SCAN", "program": "dft", "energy_above_hull_meV_per_atom": 0, "magnetic_order": "none"}, "notes_on_the_results": {"notes": ["The remaining notes are on the crystal's structure and ground state.", "Spin–orbit coupling takes the ground state's density of states at the Fermi level from 0.30 to 0.37 per eV per atom."]}, "run_times": {"this_property": ["r²SCAN single point with band energies, 3 runs (4 atoms, 686 k-points): from 5 s (bands at 55 k-points) to 14 s (bands at 320 k-points) on 4 vCPUs, summing to 27 s.", "BoltzTraP2, band interpolation and Boltzmann transport, 2 runs (4 atoms, 4 bands): 5 s (55 irreducible k-points) and 5 s (140 irreducible k-points) on 4 vCPUs (AMD EPYC).", "Together these used 2.5 vCPU-minutes."]}}